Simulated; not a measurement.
{"formula": "Sr2NpPuN4", "space_group": "P2/m", "property": "Mössbauer parameters", "of": {"nucleus": "237Np"}, "method": {"name": "r²SCAN", "program": "dft", "known_error": "In our tests its isomer shifts missed 6 measured ones by 6 mm/s on average, of a range of 92."}, "notes": ["The parameters are for atoms at rest. They are calculated with harder PAW data than usual. Velocities are for the γ ray of 59.54 keV. The coupling is eQVzz, for the ground level's tabulated quadrupole moment Q of +3886 mb (Stone, IAEA, INDC(NDS)-0833, 2021).", "The isomer shift is against NpAl₂, from the density at the nucleus by a straight line that is fitted to the measured shifts of 6 sites. So few sites, of which only one is in a metal, make the known error itself unsure. The one of Np(VI) was missed by 16 mm/s when it was left out of the fit. We haven't compared this nucleus's calculated couplings with measured ones.", "Spin–orbit coupling is left out, which can move the gradients at and beside Np and Pu. In our tests it moved some heavy elements' by next to nothing, and Bi's in Bi₂Se₃ by over half.", "The gradients are those of the magnetic state, whose order, uneven filling of the orbitals or slight distortion can give a site a gradient or an asymmetry that the structure's symmetry forbids.", "The remaining notes are on the crystal's structure and ground state.", "A partly filled 5f shell has several states in r²SCAN, and a calculation can end in one that is up to 0.1 eV per atom above the lowest, with another gap and another ranking of the magnetic orders. In our tests, r²SCAN's volumes for metals with moments on uranium, plutonium or americium ran from 6% too small to 15% too large.", "The ground state's moments on neptunium and plutonium are the spins alone, without the orbital moments that spin–orbit coupling brings. The real moments on neptunium and plutonium, and their order, may be quite different, and in many such metals they vanish.", "DFT can miss strong correlation in the 5f bands of neptunium and plutonium, so the real states at the Fermi level may be quite different.", "r²SCAN can give a metal moments that are too large, or that the real one lacks, and can choose the wrong order."], "caution": "The crystal's structure or ground state is in some doubt; see the notes after the results.", "values": {"sites": {"Np": {"isomer_shift_mm_per_s": -11, "quadrupole_coupling_mm_per_s": null}}}, "structure": {"cell": {"a": 6.217, "b": 3.584, "c": 6.33, "beta": 109.42}, "sites": [["Sr", "1a", 0, 0, 0], ["Sr", "1e", 0.5, 0.5, 0], ["Np", "1f", 0, 0.5, 0.5], ["Pu", "1g", 0.5, 0, 0.5], ["N", "2m", 0.2314, 0, 0.7028], ["N", "2n", 0.2636, 0.5, 0.2959]], "relaxed_in": "r²SCAN", "starting_structure": "a calculated one from the Alexandria database"}, "ground_state": {"method": "r²SCAN", "program": "dft", "energy_above_hull_meV_per_atom": 9, "magnetic_order": "ferromagnetic", "kind_of_order_is_decided_in_this_method": false}, "notes_on_the_results": {"notes": ["At Np the calculation gives a quadrupole coupling eQVzz of +86.51 mm/s, from Vzz = +44.2 at 57° to its shortest bond (to N) and η = 0.24 (a coarser mesh of k-points changes it by 13.21 mm/s), with Vzz in 10²¹ V/m².", "No quadrupole coupling is given as a value, since the f shell may be partly filled, and this calculation can't be relied on for which of its orbitals are filled.", "No hyperfine field is given, since at Np it usually comes mostly from the 5f electrons' orbital moment, which needs spin–orbit coupling.", "The remaining notes are on the crystal's structure and ground state.", "The magnetic order is undecided, since the lowest states are too close to rank with confidence.", "The magnetic order is in doubt, since the runs that ranked the orders may have filled the orbitals differently.", "The ground state's bands, in r²SCAN, touch or overlap only slightly, and that functional can close a real gap.", "Spin–orbit coupling takes the ground state's density of states at the Fermi level from 0.10 to 0.25 per eV per atom."]}, "run_times": {"this_property": ["r²SCAN single point with electric field gradients, 2 runs (8 atoms, spin-polarised, 800 eV cutoff): 19 min (1,400 k-points) and 28 min (3,042 k-points) on 32 vCPUs (Intel Xeon)."]}}